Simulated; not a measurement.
{"formula": "SrHfTiIr2", "space_group": "I-4m2", "property": "Bader charges", "method": {"name": "r²SCAN, with Bader's analysis of the density", "program": "our DFT code", "known_error": "In our tests on over 100 crystals, our DFT code's and VASP's mean charges of an element differed by 0.01 e in the median, and by about 0.3 e at most, in perchlorates, where our DFT code's match a calculation with all the electrons."}, "notes": ["A Bader charge is not an oxidation state: in a salt it's usually smaller, and in an alloy it also counts how the atoms share the space.", "Our own script averages the atoms' charges, and gives any maximum of the density on a bond between two like atoms of a non-metal or metalloid to those atoms.", "Electrons between the atoms, as in an electride, count as an atom's unless the density has a maximum there.", "The values leave out spin–orbit coupling."], "values": {"mean_charges_e": {"Sr": 1.35, "Hf": 1.48, "Ti": 1.35, "Ir": -2.09}, "mean_basin_volumes_Å3": {"Sr": 18.2, "Hf": 15.4, "Ti": 11.7, "Ir": 31.0}}, "structure": {"cell": {"a": 4.385, "c": 11.168}, "sites": [["Sr", "2a", 0, 0, 0], ["Hf", "2c", 0, 0.5, 0.25], ["Ti", "2d", 0, 0.5, 0.75], ["Ir", "4e", 0, 0, 0.3799]], "relaxed_in": "r²SCAN", "starting_structure": "a calculated one from the Alexandria database"}, "ground_state": {"method": "r²SCAN", "program": "our DFT code", "energy_above_hull_meV_per_atom": 70, "magnetic_order": "none"}, "run_times": {"this_property": ["Our DFT code, r²SCAN single point with Bader charges (5 atoms, 864 k-points): 25 s on 4 vCPUs (AMD EPYC)."]}}